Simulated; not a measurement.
{"material": "ZrO2 with Si on 6.25% of the cation sites, as a (001) film at +2% biaxial strain", "wanted": "its permittivity, stiffness and piezoelectric constants", "series": ["Fluorite oxides with 2 Si on cation sites, in a cell of 32 formula units, as a (001) film at +2% strain: the host changes", "ZrO2 with 2 Si on cation sites, in a cell of 32 formula units, as a (001) film: the strain changes", "ZrO2 with 2 X on cation sites, in a cell of 32 formula units, as a (001) film at +2% strain: the element X changes", "ZrO2 with n Si on cation sites, in a cell of 32 formula units, as a (001) film at +2% strain: the number n changes"], "method": "Plane-wave PAW DFT in our DFT code, at 0 K, in a neutral periodic cell of 32 formula units, Zr30Si2O64, with a smooth cutoff centred at 570 eV (510 in HSE06). Structures were searched with the learned potential PET-MAD, and relaxed on the forces of r²SCAN+rVV10. The cations are in one fixed quasi-random arrangement. The search for the tetragonal phase leans against forms in which Hf and Zr lose their eighth bond, so such a form can lie lower. The film is a bulk cell with no surfaces, whose plane is held at this strain from the same composition's stress-free polar phase (positive is tensile). It can stretch and shear out of that plane. The other phases are clamped to that plane, each in the lowest of the orientations that fit it best. One that wasn't found may last in an orientation that fits less well. Values in r²SCAN, PBEsol and LDA are each relaxed again in that functional, on its own lattice. Gaps are between the last filled and the first empty level on four k-points that include Γ, after a search for lower electronic states, and HSE06's are on the r²SCAN+rVV10 structures. Optical permittivities and Born charges are by perturbation theory, on k-points that our DFT code refines. The ions' harmonic response, the stiffness and the Berry phases are by finite differences on the k-point (¼, ¼, ¼).", "definitions": "Permittivities are relative and at fixed strain, stiffnesses are at fixed field, and piezoelectric constants are the proper ones. All are those of one domain, with no part from moving walls, hopping defects or a change of phase. Axes 1, 2 and 3 are x, y and z, which lie along or near each cell's a, b and c. In the polar phase a is the long axis, and c points along the polarisation as counted from the fluorite structure. The tetragonal phase has a cell like the fluorite's, and its fourfold axis is that of its largest shift, which is usually a. d33f is along the normal of the film, with the plane across it clamped. A mean is a third of the trace. Stiffnesses are the slopes of the stress in the strained state, and C13 is that of σ3. The effective polar frequency is that at which one vibration with all the Born charges' strength would give the ions' part of the permittivity. The shifts are means along axis 3, for a field or a strain along it, and linearity is tested only there. Coordinations are Hoppe's effective ones.", "known_errors": ["Mean errors of r²SCAN+rVV10 against measurements at room temperature, with marks that were set beforehand: monoclinic and polar fluorites' static permittivity, 17% on 4 values (mark 25%); bulk yttria-stabilised zirconia's static permittivity, 21% on 4 values (mark 20%) and 44% on 1 change with doping, which misses; doped tetragonal and cubic films' static permittivity, 41% on 6 values (mark 25%), which misses; yttria-stabilised zirconia's optical permittivity, 9% on 1 value (mark 10%).", "For HfO2 and its alloys alone, the sizes were off by these amounts: static permittivity −31 to +145% (8 values).", "For ZrO2 and its alloys alone, the sizes were off by these amounts: static permittivity −11 to +27% (6 values); optical permittivity +9% (1 value).", "Laboratories differ by up to about half on these permittivities. Stiffnesses, piezoelectric constants, strained films and uncompensated vacancies weren't checked against measurements.", "Against denser k-meshes, in one or two doped cells, the semilocal permittivities, stiffnesses and e33 moved by 0.2% at most, and the shears' e by under 2%, but the one k-point splits tetragonal HfO2's two equal principal values by up to 6%.", "In 16 polar cells VASP, along our DFT code's patterns of shifts, differed on average by 2.9% in the ions' part of ε33, 3.7% in e33 and 0.6% in C33.", "In 3 doped hafnias, the standard deviation between two or three quasi-random arrangements was 0 to 2% in the monoclinic phase's mean static permittivity, 1 to 5% in the polar one's, 18 to 39% in the tetragonal one's and 7 to 43% in e33.", "In 5 doped zirconias, the standard deviation between two or three quasi-random arrangements was 0 to 1% in the monoclinic phase's mean static permittivity, 1 to 10% in the polar one's, 2 to 7% in the tetragonal one's and 3 to 32% in e33."], "doubts": ["Some of these results are doubtful; see the notes after them."], "phases": {"polar orthorhombic (Pca2₁)": {"not_found": "It distorted past our own limits for counting it as that phase, or changed its variant. It ended 0.28 Å rms from the pure polar phase, with 4 atoms over 0.7 Å from its sites, and 34% of the way to the Pbcn phase."}, "tetragonal (P4₂/nmc)": {"orientation": "It has its fourfold axis in the film's plane.", "mean_static_permittivity": {"r²SCAN+rVV10": 26.4, "LDA": 23.7}, "static_permittivity_normal_to_the_film": {"r²SCAN+rVV10": 30.5, "LDA": 26.0}, "static_permittivity's_principal_values": {"r²SCAN+rVV10": [19.0, 27.5, 32.6], "LDA": [19.5, 25.0, 26.6]}, "mean_optical_permittivity": {"r²SCAN+rVV10": 4.87, "LDA": 5.28}, "gap_eV": {"r²SCAN+rVV10": 4.48, "LDA": 3.93, "HSE06": 5.63}, "lattice_constants_A": {"r²SCAN+rVV10": [5.412, 5.15, 5.009], "LDA": [5.342, 5.104, 4.965]}, "share_of_Hf_and_Zr_with_eight_bonds_of_those_that_vacancies_allow": {"r²SCAN+rVV10": 0.1, "LDA": 0.1}, "no_value": {"r²SCAN": "It relaxed to a structure nearer to the monoclinic phase. It ended 0.32 Å rms from the pure monoclinic phase, with 2 atoms over 0.7 Å from its sites, and 45% of the way to the tetragonal phase.", "PBEsol": "It relaxed to a structure nearer to the monoclinic phase. It ended 0.30 Å rms from the pure monoclinic phase, with 2 atoms over 0.7 Å from its sites, and 41% of the way to the tetragonal phase."}, "what_explains_them_in_r²SCAN+rVV10": {"angles_deg": [89.8, 85.2, 90.0], "volume_per_cation_site_A3": 34.77, "density_g_per_cm3": 5.696, "by_element": {"Si": {"coordination": 4.0, "bond_A": 1.673, "bader_charge_e": 3.31, "mean_born_charge_e": 3.93, "shift_against_O_pm_per_MV_per_cm": 0.51}, "Zr": {"coordination": 6.1, "bond_A": 2.135, "bader_charge_e": 2.69, "mean_born_charge_e": 5.29, "shift_against_O_pm_per_MV_per_cm": 1.16}, "O": {"coordination": 2.8, "bond_A": 2.077, "bader_charge_e": -1.36, "mean_born_charge_e": -2.6}}, "mean_stress_in_the_plane_GPa": 6.4, "anions'_mean_tetragonal_shift_along_a_b_c_A": [0.39, 0.0, 0.04], "effective_polar_frequency_per_cm": 287, "ions'_part_of_the_permittivity_33": {"linear": 25.5, "between fields of ±1 MV/cm": 26.0}}}, "monoclinic (P2₁/c)": {"orientation": "It has its long axis (when stress-free) in the film's plane and its twofold axis in the film's plane.", "mean_static_permittivity": {"r²SCAN+rVV10": 19.1, "r²SCAN": 19.5, "PBEsol": 19.8, "LDA": 18.8}, "static_permittivity_normal_to_the_film": {"r²SCAN+rVV10": 21.1, "r²SCAN": 21.5, "PBEsol": 21.9, "LDA": 20.7}, "static_permittivity's_principal_values": {"r²SCAN+rVV10": [16.3, 19.6, 21.3], "r²SCAN": [16.7, 20.0, 21.7], "PBEsol": [17.2, 20.2, 22.0], "LDA": [16.5, 19.2, 20.8]}, "mean_optical_permittivity": {"r²SCAN+rVV10": 4.76, "r²SCAN": 4.74, "PBEsol": 5.18, "LDA": 5.17}, "gap_eV": {"r²SCAN+rVV10": 4.31, "r²SCAN": 4.3, "PBEsol": 3.74, "LDA": 3.73, "HSE06": 5.43}, "lattice_constants_A": {"r²SCAN+rVV10": [5.412, 5.15, 5.124], "r²SCAN": [5.435, 5.161, 5.138], "PBEsol": [5.396, 5.139, 5.118], "LDA": [5.342, 5.104, 5.079]}, "what_explains_them_in_r²SCAN+rVV10": {"angles_deg": [90.3, 99.6, 90.0], "volume_per_cation_site_A3": 35.2, "density_g_per_cm3": 5.626, "by_element": {"Si": {"coordination": 4.4, "bond_A": 1.719, "bader_charge_e": 3.29, "mean_born_charge_e": 4.07, "shift_against_O_pm_per_MV_per_cm": 0.37}, "Zr": {"coordination": 6.4, "bond_A": 2.133, "bader_charge_e": 2.68, "mean_born_charge_e": 5.26, "shift_against_O_pm_per_MV_per_cm": 0.66}, "O": {"coordination": 3.0, "bond_A": 2.084, "bader_charge_e": -1.36, "mean_born_charge_e": -2.59}}, "mean_stress_in_the_plane_GPa": 2.3, "effective_polar_frequency_per_cm": 352, "ions'_part_of_the_permittivity_33": {"linear": 16.3, "between fields of ±1 MV/cm": 16.3}}}}, "changes": {"from": "ZrO2 with Si on 6.25% of the cation sites, as a (001) film at 0% biaxial strain", "the tetragonal phase's static permittivity normal to the film, with its fourfold axis in the film's plane": {"r²SCAN+rVV10": -10.7, "LDA": -10.9, "methods_agree_on_the_sign": "yes", "note": "In at least one method the other case's tetragonal cell is far from its pure phase."}}, "r²SCAN+rVV10_structure_of_the_tetragonal_phase": {"cell_A": [[10.824, 0.0, 0.0], [0.0, 10.299, 0.0], [0.841, 0.043, 9.982]], "fractional_positions": {"Si": "0.0013 0.9716 0.9963; 0.2456 0.5231 0.2469", "Zr": "0.9968 0.9931 0.4910; 0.9976 0.2214 0.2337; 0.0183 0.2244 0.7623; 0.0002 0.4700 0.9991; 0.9989 0.4991 0.4969; 0.9823 0.7371 0.2386; 0.0092 0.7403 0.7590; 0.2621 0.0226 0.2579; 0.2590 0.9973 0.7578; 0.2657 0.2724 0.0195; 0.2439 0.2705 0.4908; 0.2418 0.5019 0.7420; 0.2559 0.7538 0.0000; 0.2284 0.7584 0.4800; 0.4919 0.9961 0.9947; 0.4907 0.9724 0.4958; 0.5236 0.2335 0.2650; 0.4938 0.2375 0.7494; 0.5058 0.5054 0.0023; 0.5066 0.4750 0.5052; 0.5011 0.7351 0.2478; 0.4826 0.7320 0.7300; 0.7480 0.9903 0.2491; 0.7511 0.0244 0.7508; 0.7430 0.2637 0.9895; 0.7746 0.2589 0.5014; 0.7449 0.5011 0.2418; 0.7466 0.5246 0.7412; 0.7391 0.7648 0.9901; 0.7562 0.7643 0.5080", "O": "0.1675 0.1354 0.1383; 0.1035 0.1479 0.3875; 0.1730 0.1343 0.6447; 0.0836 0.0695 0.8887; 0.0948 0.3580 0.1171; 0.1752 0.4260 0.3640; 0.0959 0.3711 0.6158; 0.1622 0.3480 0.8680; 0.1647 0.6196 0.1483; 0.0692 0.6604 0.3936; 0.1478 0.6240 0.6235; 0.0920 0.6001 0.8745; 0.0743 0.8604 0.0846; 0.1455 0.8947 0.3592; 0.0870 0.8706 0.6098; 0.1725 0.8325 0.8411; 0.4143 0.1455 0.1337; 0.3531 0.1173 0.3982; 0.4226 0.0908 0.6481; 0.3405 0.1220 0.8902; 0.3312 0.4297 0.1396; 0.4139 0.3537 0.3890; 0.3468 0.3557 0.6382; 0.4170 0.3639 0.8992; 0.4199 0.6686 0.0876; 0.3227 0.6263 0.3359; 0.3937 0.6071 0.6065; 0.3410 0.6159 0.8621; 0.3269 0.9055 0.1047; 0.3920 0.8651 0.3635; 0.3392 0.8594 0.6144; 0.4083 0.8715 0.8652; 0.6741 0.1314 0.1333; 0.6019 0.0959 0.3773; 0.6655 0.1409 0.6296; 0.5947 0.1448 0.8864; 0.5926 0.3771 0.1326; 0.6660 0.3569 0.3771; 0.5968 0.3777 0.6416; 0.6654 0.4083 0.8889; 0.6554 0.6211 0.1114; 0.5773 0.5894 0.3511; 0.6441 0.6239 0.6073; 0.5929 0.6426 0.8619; 0.5831 0.8843 0.1289; 0.6440 0.8500 0.3734; 0.5938 0.8696 0.6264; 0.6580 0.9041 0.8843; 0.9273 0.0658 0.1120; 0.8526 0.1203 0.3628; 0.9186 0.1406 0.6154; 0.8465 0.1404 0.8652; 0.8477 0.3474 0.1279; 0.9267 0.3634 0.3722; 0.8430 0.4010 0.6120; 0.9119 0.3712 0.8656; 0.9087 0.5923 0.1298; 0.8284 0.6232 0.3708; 0.8987 0.6420 0.6204; 0.8438 0.6426 0.8670; 0.8224 0.8314 0.1474; 0.8960 0.8746 0.3740; 0.8434 0.8952 0.6260; 0.9167 0.8831 0.8978"}}, "notes_on_the_results": {"doubts": ["In every method the tetragonal cell has distorted with the cell's own period, and only 10% of the Hf and Zr that could have eight bonds keep them. That can halve its permittivity."]}, "run_times": ["one phase's search with PET-MAD, and its r²SCAN+rVV10 relaxations in our DFT code, 6 runs (96 atoms): 314 to 563 s each on 4 vCPUs (AMD EPYC).", "one phase's r²SCAN+rVV10 relaxations in our DFT code as a clamped film, with starts and steps from PET-MAD, 3 runs (96 atoms): 108 to 348 s each on 8 vCPUs (AMD EPYC).", "r²SCAN+rVV10 relaxations and responses to fields and strains, for 2 phases, in our DFT code (96 atoms): 3,521 s on 16 vCPUs (Intel Xeon).", "the phases relaxed again in r²SCAN, in our DFT code, with steps from PET-MAD (96 atoms): 784 s on 8 vCPUs (Intel Xeon).", "r²SCAN relaxations and responses to fields and strains, for 1 phase, in our DFT code (96 atoms): 346 s on 16 vCPUs (AMD EPYC).", "the phases relaxed again in PBEsol, in our DFT code, with steps from PET-MAD (96 atoms): 113 s on 8 vCPUs (AMD EPYC).", "PBEsol relaxations and responses to fields and strains, for 1 phase, in our DFT code (96 atoms): 662 s on 16 vCPUs (Intel Xeon).", "the phases relaxed again in LDA, in our DFT code, with steps from PET-MAD (96 atoms): 153 s on 8 vCPUs (Intel Xeon).", "LDA relaxations and responses to fields and strains, for 2 phases, in our DFT code (96 atoms): 1,098 s on 16 vCPUs (Intel Xeon).", "HSE06 single points in our DFT code, with a search for lower electronic states (96 atoms): 777 s on 16 vCPUs (AMD EPYC 9755)."]}